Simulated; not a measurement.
{"formula": "Na3Li5Cl8", "space_group": "R-3m", "property": "band gap", "method": {"name": "HSE06, without phonons or spin–orbit coupling, but for the values that name the coupling", "program": "dft"}, "values": {"band_gap_eV": 7.14, "gap_type": "direct", "valence_top_at": "Γ", "conduction_bottom_at": "Γ", "least_direct_gap_eV": 7.14, "band_gap_with_spin_orbit_eV": 7.1}, "structure": {"cell": {"a": 7.497, "c": 18.475}, "sites": [["Na", "9d", 0.5, 0, 0.5], ["Li", "3a", 0, 0, 0], ["Li", "3b", 0, 0, 0.5], ["Li", "9e", 0.5, 0, 0], ["Cl", "6c", 0, 0, 0.2569], ["Cl", "18h", 0.1622, 0.8378, 0.5878]], "relaxed_in": "r²SCAN", "starting_structure": "a calculated one from the Alexandria database"}, "ground_state": {"method": "r²SCAN", "program": "dft", "energy_above_hull_meV_per_atom": 18, "band_gap_eV": 6.6, "magnetic_order": "none"}, "notes_on_the_results": {"notes": ["The gap with spin–orbit coupling is HSE06's, less the 0.04 eV that the coupling takes from the gap in r²SCAN on this structure."], "on_the_method": {"known_error": "In our tests on 19 halides to which it gave over 6 eV, HSE06 was 2 eV narrower than the measured gap on average."}}, "run_times": {"this_property": ["HSE06 single point with band energies (16 atoms, 16 k-points, bands at 3 k-points): 12 s on 16 vCPUs (Intel Xeon).", "r²SCAN+SOC single point with band energies (16 atoms, 3×3×3 k-mesh, with a search for the band edges over many further k-points): 10 s on 16 vCPUs (Intel Xeon).", "Together these used 5.9 vCPU-minutes.", "Of these, the runs added for a study of the band edges with spin–orbit coupling (methods run: r²SCAN+SOC) used 2.7 vCPU-minutes.", "A calculation may also rest on runs that weren't added for it."]}}